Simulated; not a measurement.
{"material": "amorphous SrTiO₃ on GaN", "family": "amorphous insulators on GaN and silicon carbide", "design": {"channel": "GaN", "host": "Ti", "guest": "Sr", "share": 0.5, "nitrogen": 0}, "what": "one periodic stack of amorphous SrTiO₃ and GaN(0001), with two interfaces", "formula": "Ga120Sr22Ti22H18N120O75", "method": "Quenched from the melt with the learned potential PET-MAD, and partly relaxed in r²SCAN with the channel's inner planes held. The barriers use this stack's line-up, HSE06 edges for the channel, and dielectric-dependent PBE0 edges for the vibrating glass. The channel is two mirrored halves, whose backs are capped with hydrogen and face each other across a gap.", "check_against_measurements": {"summary": "Barriers for holes were compared with 18 photoemission values from three groups, mostly of simple oxides on GaN. A change of insulator within one group's values was 0.63 eV off, against 1.03 eV for predicting no change, but among the metal oxides alone it was hardly better than predicting no change. Barriers for electrons failed the same check (1.6 eV off, no better than no change), and oxynitrides, the interface's own dipole and the other properties are unchecked.", "properties": {"barrier for holes": {"bar": "missed, with an error in a change of 0.63 eV, where 0.5 was allowed and predicting no change gives 1.03", "least_change_taken_as_resolved": "0.65 eV"}}, "failed": {"barrier for electrons": "an error in a change of 1.63 eV, against a bar of 0.50 and 1.60 for predicting no change"}}, "known_limit": "Against 12 measured cases on GaN and SiC, ten of this method's conduction edges were within about 0.8 eV, as often high as low. MgO's was about 3 eV too low, and that of an oxide of Al and Ti 1.5 eV too high. So a change in the barrier for electrons between insulators was no better than predicting none.", "caveats": ["By our own rule, a cell is partly crystallised if its cations' strongest Bragg peak is over half a perfect crystal's. Glassy ones have 0.15 to 0.4 of it, and some lie between.", "The hybrid's gaps of these glasses can miss those of real films by about 2 eV either way. Silica's is 9.9 eV against a measured 8.9 (Afanas'ev and Stesmans, 2000), and MgO's barriers on GaN are 2.3 eV for holes and 0.1 for electrons, against a measured 1.2 and 2.8 (Supardan and colleagues, 2019)."], "against_photoemission": "This very pair wasn't compared. In the check's TiO₂ on GaN, the insulator's conduction edge over the channel's valence edge is 0.53 eV above one group's measured value, and the barrier for holes is 0.34 eV above one group's measured value. This design may miss by another amount.", "quench_ps": 14.1, "partly_crystallised": false, "strongest_bragg_peak_of_the_cations": 0.181, "barriers_ev": {"electrons": 2.319, "holes": 0.273}, "r2scan_gap_at_one_k_point_ev": 1.646, "largest_force_left_ev_angstrom": 0.128, "structure_from_learned_potential": {"lattice_angstrom": [[9.567, 5.524, 0.0], [-9.567, 5.524, 0.0], [0.0, 0.0, 49.057]], "sites_fractional": [["Ga", 0.0, 0.5002, 0.5718], ["Ga", 0.1667, 0.8349, 0.5715], ["Ga", 0.0031, 0.0003, 0.5735], ["Ga", 0.1663, 0.335, 0.574], ["Ga", 0.3366, 0.6692, 0.564], ["Ga", 0.3327, 0.16, 0.574], ["Ga", 0.5097, 0.5045, 0.5736], ["Ga", 0.6719, 0.8348, 0.571], ["Ga", 0.4974, 0.9998, 0.5704], ["Ga", 0.6726, 0.3386, 0.5722], ["Ga", 0.8373, 0.6682, 0.5718], ["Ga", 0.8402, 0.1736, 0.5712], ["N", 0.1681, 0.6672, 0.5588], ["N", 0.3318, 0.9985, 0.5575], ["N", 0.1699, 0.1701, 0.5607], ["N", 0.3385, 0.5008, 0.5602], ["N", 0.5054, 0.835, 0.5578], ["N", 0.4996, 0.3327, 0.5606], ["N", 0.6708, 0.6682, 0.5585], ["N", 0.8374, 0.0032, 0.5594], ["N", 0.6679, 0.1682, 0.5594], ["N", 0.8373, 0.5036, 0.558], ["N", 0.0006, 0.834, 0.5583], ["N", 0.006, 0.3387, 0.558], ["Ga", 0.1645, 0.6667, 0.5182], ["Ga", 0.3326, 0.0002, 0.5185], ["Ga", 0.1672, 0.1667, 0.5201], ["Ga", 0.3338, 0.4972, 0.5188], ["Ga", 0.5027, 0.8355, 0.5177], ["Ga", 0.4995, 0.3326, 0.52], ["Ga", 0.6673, 0.6664, 0.5189], ["Ga", 0.8349, 0.0008, 0.5193], ["Ga", 0.6674, 0.1676, 0.5192], ["Ga", 0.8336, 0.5006, 0.5187], ["Ga", 0.9995, 0.8335, 0.519], ["Ga", 0.0011, 0.3342, 0.5188], ["N", 0.0, 0.5, 0.5059], ["N", 0.1667, 0.8333, 0.5059], ["N", 0.0, 0.0, 0.5059], ["N", 0.1667, 0.3333, 0.5059], ["N", 0.3333, 0.6667, 0.5059], ["N", 0.3333, 0.1667, 0.5059], ["N", 0.5, 0.5, 0.5059], ["N", 0.6667, 0.8333, 0.5059], ["N", 0.5, 0.0, 0.5059], ["N", 0.6667, 0.3333, 0.5059], ["N", 0.8333, 0.6667, 0.5059], ["N", 0.8333, 0.1667, 0.5059], ["Ga", 0.0, 0.5, 0.466], ["Ga", 0.1667, 0.8333, 0.466], ["Ga", 0.0, 0.0, 0.466], ["Ga", 0.1667, 0.3333, 0.466], ["Ga", 0.3333, 0.6667, 0.466], ["Ga", 0.3333, 0.1667, 0.466], ["Ga", 0.5, 0.5, 0.466], ["Ga", 0.6667, 0.8333, 0.466], ["Ga", 0.5, 0.0, 0.466], ["Ga", 0.6667, 0.3333, 0.466], ["Ga", 0.8333, 0.6667, 0.466], ["Ga", 0.8333, 0.1667, 0.466], ["N", 0.1667, 0.6667, 0.453], ["N", 0.3333, 1.0, 0.453], ["N", 0.1667, 0.1667, 0.453], ["N", 0.3333, 0.5, 0.453], ["N", 0.5, 0.8333, 0.453], ["N", 0.5, 0.3333, 0.453], ["N", 0.6667, 0.6667, 0.453], ["N", 0.8333, 1.0, 0.453], ["N", 0.6667, 0.1667, 0.453], ["N", 0.8333, 0.5, 0.453], ["N", 0.0, 0.8333, 0.453], ["N", 1.0, 0.3333, 0.453], ["Ga", 0.1667, 0.6667, 0.4131], ["Ga", 0.3333, 1.0, 0.4131], ["Ga", 0.1667, 0.1667, 0.4131], ["Ga", 0.3333, 0.5, 0.4131], ["Ga", 0.5, 0.8333, 0.4131], ["Ga", 0.5, 0.3333, 0.4131], ["Ga", 0.6667, 0.6667, 0.4131], ["Ga", 0.8333, 1.0, 0.4131], ["Ga", 0.6667, 0.1667, 0.4131], ["Ga", 0.8333, 0.5, 0.4131], ["Ga", 0.0, 0.8333, 0.4131], ["Ga", 1.0, 0.3333, 0.4131], ["N", 0.0, 0.5, 0.4001], ["N", 0.1667, 0.8333, 0.4001], ["N", 0.0, 0.0, 0.4001], ["N", 0.1667, 0.3333, 0.4001], ["N", 0.3333, 0.6667, 0.4001], ["N", 0.3333, 0.1667, 0.4001], ["N", 0.5, 0.5, 0.4001], ["N", 0.6667, 0.8333, 0.4001], ["N", 0.5, 0.0, 0.4001], ["N", 0.6667, 0.3333, 0.4001], ["N", 0.8333, 0.6667, 0.4001], ["N", 0.8333, 0.1667, 0.4001], ["Ga", 0.0, 0.5, 0.3602], ["Ga", 0.1667, 0.8333, 0.3602], ["Ga", 0.0, 0.0, 0.3602], ["Ga", 0.1667, 0.3333, 0.3602], ["Ga", 0.3333, 0.6667, 0.3602], ["Ga", 0.3333, 0.1667, 0.3602], ["Ga", 0.5, 0.5, 0.3602], ["Ga", 0.6667, 0.8333, 0.3602], ["Ga", 0.5, 0.0, 0.3602], ["Ga", 0.6667, 0.3333, 0.3602], ["Ga", 0.8333, 0.6667, 0.3602], ["Ga", 0.8333, 0.1667, 0.3602], ["N", 0.1667, 0.6667, 0.3471], ["N", 0.3333, 1.0, 0.3471], ["N", 0.1667, 0.1667, 0.3471], ["N", 0.3333, 0.5, 0.3471], ["N", 0.5, 0.8333, 0.3471], ["N", 0.5, 0.3333, 0.3471], ["N", 0.6667, 0.6667, 0.3471], ["N", 0.8333, 1.0, 0.3471], ["N", 0.6667, 0.1667, 0.3471], ["N", 0.8333, 0.5, 0.3471], ["N", 0.0, 0.8333, 0.3471], ["N", 1.0, 0.3333, 0.3471], ["H", 0.3333, 1.0, 0.3263], ["H", 0.1667, 0.1667, 0.3263], ["H", 0.3333, 0.5, 0.3263], ["H", 0.5, 0.8333, 0.3263], ["H", 0.6667, 0.6667, 0.3263], ["H", 0.6667, 0.1667, 0.3263], ["H", 0.8333, 0.5, 0.3263], ["H", 0.0, 0.8333, 0.3263], ["H", 1.0, 0.3333, 0.3263], ["Ga", 0.9999, 0.5006, 0.0012], ["Ga", 0.165, 0.8304, 0.9996], ["Ga", 0.9993, 0.9973, 0.0072], ["Ga", 0.1686, 0.3379, 0.9974], ["Ga", 0.3313, 0.6623, 0.9978], ["Ga", 0.3322, 0.1691, 0.0011], ["Ga", 0.5014, 0.5001, 0.9999], ["Ga", 0.6606, 0.8287, 0.0003], ["Ga", 0.4983, 0.9975, 0.0003], ["Ga", 0.6661, 0.332, 0.0013], ["Ga", 0.8332, 0.6625, 0.9971], ["Ga", 0.8349, 0.167, 0.0025], ["N", 0.1673, 0.6666, 0.0126], ["N", 0.3305, 0.9996, 0.0131], ["N", 0.1641, 0.1684, 0.0129], ["N", 0.334, 0.4986, 0.013], ["N", 0.4955, 0.8301, 0.013], ["N", 0.4997, 0.333, 0.0133], ["N", 0.669, 0.6668, 0.0124], ["N", 0.8312, 0.9971, 0.0132], ["N", 0.6656, 0.1632, 0.0137], ["N", 0.8323, 0.4995, 0.0137], ["N", 0.999, 0.8302, 0.0131], ["N", 0.0025, 0.3333, 0.0132], ["Ga", 0.1678, 0.6668, 0.0526], ["Ga", 0.333, 0.9997, 0.0528], ["Ga", 0.1682, 0.1694, 0.0535], ["Ga", 0.3336, 0.5003, 0.0524], ["Ga", 0.4984, 0.8322, 0.0527], ["Ga", 0.5004, 0.334, 0.0531], ["Ga", 0.6673, 0.6663, 0.0524], ["Ga", 0.8313, 0.9993, 0.054], ["Ga", 0.6658, 0.1661, 0.0533], ["Ga", 0.8334, 0.5004, 0.053], ["Ga", 0.9998, 0.8304, 0.0534], ["Ga", 0.0016, 0.3341, 0.053], ["N", 0.0, 0.5, 0.066], ["N", 0.1667, 0.8333, 0.066], ["N", 0.0, 0.0, 0.066], ["N", 0.1667, 0.3333, 0.066], ["N", 0.3333, 0.6667, 0.066], ["N", 0.3333, 0.1667, 0.066], ["N", 0.5, 0.5, 0.066], ["N", 0.6667, 0.8333, 0.066], ["N", 0.5, 0.0, 0.066], ["N", 0.6667, 0.3333, 0.066], ["N", 0.8333, 0.6667, 0.066], ["N", 0.8333, 0.1667, 0.066], ["Ga", 0.0, 0.5, 0.1059], ["Ga", 0.1667, 0.8333, 0.1059], ["Ga", 0.0, 0.0, 0.1059], ["Ga", 0.1667, 0.3333, 0.1059], ["Ga", 0.3333, 0.6667, 0.1059], ["Ga", 0.3333, 0.1667, 0.1059], ["Ga", 0.5, 0.5, 0.1059], ["Ga", 0.6667, 0.8333, 0.1059], ["Ga", 0.5, 0.0, 0.1059], ["Ga", 0.6667, 0.3333, 0.1059], ["Ga", 0.8333, 0.6667, 0.1059], ["Ga", 0.8333, 0.1667, 0.1059], ["N", 0.1667, 0.6667, 0.1189], ["N", 0.3333, 1.0, 0.1189], ["N", 0.1667, 0.1667, 0.1189], ["N", 0.3333, 0.5, 0.1189], ["N", 0.5, 0.8333, 0.1189], ["N", 0.5, 0.3333, 0.1189], ["N", 0.6667, 0.6667, 0.1189], ["N", 0.8333, 1.0, 0.1189], ["N", 0.6667, 0.1667, 0.1189], ["N", 0.8333, 0.5, 0.1189], ["N", 0.0, 0.8333, 0.1189], ["N", 1.0, 0.3333, 0.1189], ["Ga", 0.1667, 0.6667, 0.1588], ["Ga", 0.3333, 1.0, 0.1588], ["Ga", 0.1667, 0.1667, 0.1588], ["Ga", 0.3333, 0.5, 0.1588], ["Ga", 0.5, 0.8333, 0.1588], ["Ga", 0.5, 0.3333, 0.1588], ["Ga", 0.6667, 0.6667, 0.1588], ["Ga", 0.8333, 1.0, 0.1588], ["Ga", 0.6667, 0.1667, 0.1588], ["Ga", 0.8333, 0.5, 0.1588], ["Ga", 0.0, 0.8333, 0.1588], ["Ga", 1.0, 0.3333, 0.1588], ["N", 0.0, 0.5, 0.1719], ["N", 0.1667, 0.8333, 0.1719], ["N", 0.0, 0.0, 0.1719], ["N", 0.1667, 0.3333, 0.1719], ["N", 0.3333, 0.6667, 0.1719], ["N", 0.3333, 0.1667, 0.1719], ["N", 0.5, 0.5, 0.1719], ["N", 0.6667, 0.8333, 0.1719], ["N", 0.5, 0.0, 0.1719], ["N", 0.6667, 0.3333, 0.1719], ["N", 0.8333, 0.6667, 0.1719], ["N", 0.8333, 0.1667, 0.1719], ["Ga", 0.0, 0.5, 0.2118], ["Ga", 0.1667, 0.8333, 0.2118], ["Ga", 0.0, 0.0, 0.2118], ["Ga", 0.1667, 0.3333, 0.2118], ["Ga", 0.3333, 0.6667, 0.2118], ["Ga", 0.3333, 0.1667, 0.2118], ["Ga", 0.5, 0.5, 0.2118], ["Ga", 0.6667, 0.8333, 0.2118], ["Ga", 0.5, 0.0, 0.2118], ["Ga", 0.6667, 0.3333, 0.2118], ["Ga", 0.8333, 0.6667, 0.2118], ["Ga", 0.8333, 0.1667, 0.2118], ["N", 0.1667, 0.6667, 0.2248], ["N", 0.3333, 1.0, 0.2248], ["N", 0.1667, 0.1667, 0.2248], ["N", 0.3333, 0.5, 0.2248], ["N", 0.5, 0.8333, 0.2248], ["N", 0.5, 0.3333, 0.2248], ["N", 0.6667, 0.6667, 0.2248], ["N", 0.8333, 1.0, 0.2248], ["N", 0.6667, 0.1667, 0.2248], ["N", 0.8333, 0.5, 0.2248], ["N", 0.0, 0.8333, 0.2248], ["N", 1.0, 0.3333, 0.2248], ["H", 0.3333, 1.0, 0.2456], ["H", 0.1667, 0.1667, 0.2456], ["H", 0.3333, 0.5, 0.2456], ["H", 0.5, 0.8333, 0.2456], ["H", 0.6667, 0.6667, 0.2456], ["H", 0.6667, 0.1667, 0.2456], ["H", 0.8333, 0.5, 0.2456], ["H", 0.0, 0.8333, 0.2456], ["H", 1.0, 0.3333, 0.2456], ["O", 0.3119, 0.0966, 0.8137], ["Ti", 0.024, 0.8476, 0.6311], ["Ti", 0.0833, 0.6319, 0.8633], ["Ti", 0.9247, 0.368, 0.7541], ["Ti", 0.8504, 0.4931, 0.6322], ["O", 0.4699, 0.9616, 0.6065], ["O", 0.5746, 0.5888, 0.7938], ["O", 0.5258, 0.8581, 0.7426], ["Ti", 0.7122, 0.6605, 0.8169], ["O", 0.698, 0.3297, 0.8626], ["O", 0.8672, 0.2, 0.6078], ["Sr", 0.2572, 0.003, 0.7705], ["O", 0.9586, 0.207, 0.8272], ["O", 0.5086, 0.5023, 0.9621], ["Ti", 0.573, 0.5439, 0.6823], ["Sr", 0.1273, 0.171, 0.9239], ["Sr", 0.369, 0.9633, 0.8416], ["O", 0.325, 0.7883, 0.6479], ["O", 0.1299, 0.4992, 0.6568], ["Ti", 0.8353, 0.3318, 0.9501], ["O", 0.6341, 0.0534, 0.84], ["O", 0.4673, 0.6402, 0.9172], ["O", 0.4772, 0.9978, 0.9629], ["O", 0.863, 0.7739, 0.7923], ["O", 0.3087, 0.4443, 0.765], ["Sr", 0.5085, 0.3068, 0.6379], ["O", 0.1882, 0.7259, 0.6976], ["O", 0.6642, 0.0044, 0.9139], ["O", 0.0688, 0.0517, 0.7607], ["O", 0.9821, 0.6613, 0.6533], ["O", 0.9272, 0.6354, 0.8772], ["Ti", 0.0175, 0.1054, 0.7318], ["O", 0.4052, 0.2551, 0.7574], ["Sr", 0.9651, 0.688, 0.7166], ["O", 0.995, 0.4903, 0.7832], ["O", 0.1547, 0.8249, 0.6086], ["O", 0.4698, 0.0742, 0.656], ["O", 0.7135, 0.987, 0.7858], ["Ti", 0.7613, 0.0023, 0.9422], ["O", 0.8882, 0.432, 0.7233], ["Sr", 0.014, 0.6537, 0.9279], ["O", 0.1727, 0.8419, 0.9614], ["Ti", 0.3452, 0.3575, 0.739], ["Sr", 0.9408, 0.0113, 0.8027], ["Sr", 0.2453, 0.5945, 0.7992], ["O", 0.8077, 0.99, 0.7326], ["O", 0.8538, 0.8318, 0.652], ["O", 0.9864, 0.4843, 0.9637], ["O", 0.5136, 0.4762, 0.7197], ["Ti", 0.6735, 0.0234, 0.748], ["O", 0.3227, 0.1622, 0.9633], ["O", 0.8929, 0.9694, 0.9309], ["Ti", 0.6219, 0.9155, 0.8183], ["Ti", 0.3252, 0.0082, 0.9507], ["O", 0.7332, 0.7166, 0.7041], ["O", 0.6708, 0.8251, 0.6091], ["O", 0.8537, 0.6675, 0.9611], ["Sr", 0.1703, 0.1661, 0.6676], ["O", 0.5361, 0.5353, 0.6111], ["O", 0.4394, 0.8138, 0.8137], ["O", 0.3271, 0.6383, 0.9611], ["O", 0.6556, 0.5123, 0.8984], ["Sr", 0.457, 0.904, 0.6955], ["Ti", 0.3407, 0.9682, 0.6311], ["Sr", 0.5269, 0.3092, 0.9255], ["Ti", 0.8059, 0.8819, 0.6857], ["O", 0.1914, 0.3459, 0.9606], ["O", 0.1645, 0.3636, 0.6111], ["O", 0.8399, 0.3509, 0.6516], ["O", 0.6532, 0.8486, 0.9632], ["O", 0.9879, 0.4984, 0.6095], ["O", 0.1716, 0.9478, 0.6536], ["Ti", 0.7386, 0.5032, 0.8669], ["Ti", 0.153, 0.6731, 0.6633], ["O", 0.2013, 0.6957, 0.8922], ["O", 0.6267, 0.1163, 0.7215], ["O", 0.0545, 0.2363, 0.8824], ["O", 0.0163, 0.9786, 0.6101], ["O", 0.8191, 0.5557, 0.8183], ["Ti", 0.0883, 0.3249, 0.8503], ["Sr", 0.6767, 0.0315, 0.6341], ["O", 0.3407, 0.1228, 0.6104], ["O", 0.1984, 0.2352, 0.7165], ["O", 0.8359, 0.3581, 0.9158], ["O", 0.1668, 0.7313, 0.8341], ["Sr", 0.6348, 0.3363, 0.7368], ["O", 0.3445, 0.0338, 0.9156], ["Ti", 0.0035, 0.3325, 0.6323], ["O", 0.6897, 0.5113, 0.6618], ["Sr", 0.4361, 0.5192, 0.8759], ["O", 0.7182, 0.8261, 0.8314], ["O", 0.2669, 0.4236, 0.8366], ["O", 0.7005, 0.3789, 0.6087], ["Sr", 0.8057, 0.317, 0.8172], ["O", 0.9843, 0.209, 0.6571], ["Sr", 0.8489, 0.2331, 0.6938], ["Ti", 0.6927, 0.6992, 0.6292], ["O", 0.6767, 0.3223, 0.9639], ["O", 0.9895, 0.2572, 0.7398], ["O", 0.7043, 0.9659, 0.6793], ["Sr", 0.3977, 0.3457, 0.8056], ["O", 0.5795, 0.6863, 0.6595], ["O", 0.7549, 0.2437, 0.7677], ["O", 0.0781, 0.7596, 0.7641], ["O", 0.7967, 0.5704, 0.7558], ["Sr", 0.793, 0.1807, 0.8789], ["Sr", 0.7078, 0.6993, 0.9314], ["Sr", 0.4151, 0.8164, 0.9236], ["O", 0.3451, 0.37, 0.9157], ["Sr", 0.6532, 0.7127, 0.7512], ["O", 0.8378, 0.6727, 0.6106], ["Sr", 0.3525, 0.5649, 0.6364], ["Ti", 0.9216, 0.6426, 0.7825], ["O", 0.9866, 0.9928, 0.699], ["Ti", 0.364, 0.4988, 0.9427], ["O", 0.0172, 0.4449, 0.8537], ["O", 0.4055, 0.4106, 0.6676], ["O", 0.8405, 0.1707, 0.9636], ["O", 0.6109, 0.5318, 0.8461]]}, "structure_after_r2scan": {"lattice_angstrom": [[9.567, 5.524, 0.0], [-9.567, 5.524, 0.0], [0.0, 0.0, 49.057]], "sites_fractional": [["Ga", 0.9971, 0.4986, 0.572], ["Ga", 0.1643, 0.834, 0.572], ["Ga", 0.0009, 0.9993, 0.5736], ["Ga", 0.1627, 0.3336, 0.5742], ["Ga", 0.3349, 0.6689, 0.5645], ["Ga", 0.3315, 0.1592, 0.574], ["Ga", 0.5065, 0.5029, 0.5738], ["Ga", 0.6696, 0.8319, 0.5718], ["Ga", 0.4949, 0.9981, 0.5711], ["Ga", 0.6697, 0.3377, 0.5723], ["Ga", 0.8346, 0.6673, 0.5721], ["Ga", 0.8363, 0.172, 0.5716], ["N", 0.1659, 0.6663, 0.559], ["N", 0.3299, 0.9967, 0.5577], ["N", 0.168, 0.1692, 0.5608], ["N", 0.3354, 0.4995, 0.5602], ["N", 0.5043, 0.8342, 0.5581], ["N", 0.4976, 0.332, 0.5603], ["N", 0.6685, 0.6665, 0.5585], ["N", 0.8346, 0.0017, 0.5597], ["N", 0.6648, 0.167, 0.5595], ["N", 0.8352, 0.5029, 0.5581], ["N", 0.9987, 0.8332, 0.5584], ["N", 0.0026, 0.3369, 0.5581], ["Ga", 0.1641, 0.6667, 0.5185], ["Ga", 0.3326, 0.0001, 0.5188], ["Ga", 0.1669, 0.1667, 0.5203], ["Ga", 0.3335, 0.4971, 0.5191], ["Ga", 0.5028, 0.8356, 0.5181], ["Ga", 0.4993, 0.3326, 0.5201], ["Ga", 0.6672, 0.6664, 0.5192], ["Ga", 0.8344, 0.0005, 0.5197], ["Ga", 0.6668, 0.1674, 0.5195], ["Ga", 0.8332, 0.5006, 0.5189], ["Ga", 0.9992, 0.8334, 0.5192], ["Ga", 0.0006, 0.3339, 0.519], ["N", 0.0, 0.5, 0.5059], ["N", 0.1667, 0.8333, 0.5059], ["N", 0.0, 0.0, 0.5059], ["N", 0.1667, 0.3333, 0.5059], ["N", 0.3333, 0.6667, 0.5059], ["N", 0.3333, 0.1667, 0.5059], ["N", 0.5, 0.5, 0.5059], ["N", 0.6667, 0.8333, 0.5059], ["N", 0.5, 0.0, 0.5059], ["N", 0.6667, 0.3333, 0.5059], ["N", 0.8333, 0.6667, 0.5059], ["N", 0.8333, 0.1667, 0.5059], ["Ga", 0.0, 0.5, 0.466], ["Ga", 0.1667, 0.8333, 0.466], ["Ga", 0.0, 0.0, 0.466], ["Ga", 0.1667, 0.3333, 0.466], ["Ga", 0.3333, 0.6667, 0.466], ["Ga", 0.3333, 0.1667, 0.466], ["Ga", 0.5, 0.5, 0.466], ["Ga", 0.6667, 0.8333, 0.466], ["Ga", 0.5, 0.0, 0.466], ["Ga", 0.6667, 0.3333, 0.466], ["Ga", 0.8333, 0.6667, 0.466], ["Ga", 0.8333, 0.1667, 0.466], ["N", 0.1667, 0.6667, 0.453], ["N", 0.3333, 1.0, 0.453], ["N", 0.1667, 0.1667, 0.453], ["N", 0.3333, 0.5, 0.453], ["N", 0.5, 0.8333, 0.453], ["N", 0.5, 0.3333, 0.453], ["N", 0.6667, 0.6667, 0.453], ["N", 0.8333, 1.0, 0.453], ["N", 0.6667, 0.1667, 0.453], ["N", 0.8333, 0.5, 0.453], ["N", 0.0, 0.8333, 0.453], ["N", 1.0, 0.3333, 0.453], ["Ga", 0.1667, 0.6667, 0.4131], ["Ga", 0.3333, 1.0, 0.4131], ["Ga", 0.1667, 0.1667, 0.4131], ["Ga", 0.3333, 0.5, 0.4131], ["Ga", 0.5, 0.8333, 0.4131], ["Ga", 0.5, 0.3333, 0.4131], ["Ga", 0.6667, 0.6667, 0.4131], ["Ga", 0.8333, 1.0, 0.4131], ["Ga", 0.6667, 0.1667, 0.4131], ["Ga", 0.8333, 0.5, 0.4131], ["Ga", 0.0, 0.8333, 0.4131], ["Ga", 1.0, 0.3333, 0.4131], ["N", 0.0, 0.5, 0.4001], ["N", 0.1667, 0.8333, 0.4001], ["N", 0.0, 0.0, 0.4001], ["N", 0.1667, 0.3333, 0.4001], ["N", 0.3333, 0.6667, 0.4001], ["N", 0.3333, 0.1667, 0.4001], ["N", 0.5, 0.5, 0.4001], ["N", 0.6667, 0.8333, 0.4001], ["N", 0.5, 0.0, 0.4001], ["N", 0.6667, 0.3333, 0.4001], ["N", 0.8333, 0.6667, 0.4001], ["N", 0.8333, 0.1667, 0.4001], ["Ga", 0.0, 0.5, 0.3602], ["Ga", 0.1667, 0.8333, 0.3602], ["Ga", 0.0, 0.0, 0.3602], ["Ga", 0.1667, 0.3333, 0.3602], ["Ga", 0.3333, 0.6667, 0.3602], ["Ga", 0.3333, 0.1667, 0.3602], ["Ga", 0.5, 0.5, 0.3602], ["Ga", 0.6667, 0.8333, 0.3602], ["Ga", 0.5, 0.0, 0.3602], ["Ga", 0.6667, 0.3333, 0.3602], ["Ga", 0.8333, 0.6667, 0.3602], ["Ga", 0.8333, 0.1667, 0.3602], ["N", 0.1667, 0.6667, 0.3471], ["N", 0.3333, 1.0, 0.3471], ["N", 0.1667, 0.1667, 0.3471], ["N", 0.3333, 0.5, 0.3471], ["N", 0.5, 0.8333, 0.3471], ["N", 0.5, 0.3333, 0.3471], ["N", 0.6667, 0.6667, 0.3471], ["N", 0.8333, 1.0, 0.3471], ["N", 0.6667, 0.1667, 0.3471], ["N", 0.8333, 0.5, 0.3471], ["N", 0.0, 0.8333, 0.3471], ["N", 1.0, 0.3333, 0.3471], ["H", 0.3333, 1.0, 0.3263], ["H", 0.1667, 0.1667, 0.3263], ["H", 0.3333, 0.5, 0.3263], ["H", 0.5, 0.8333, 0.3263], ["H", 0.6667, 0.6667, 0.3263], ["H", 0.6667, 0.1667, 0.3263], ["H", 0.8333, 0.5, 0.3263], ["H", 0.0, 0.8333, 0.3263], ["H", 1.0, 0.3333, 0.3263], ["Ga", 0.9981, 0.5008, 0.0003], ["Ga", 0.1645, 0.8309, 0.999], ["Ga", 0.9986, 0.9977, 0.0065], ["Ga", 0.1676, 0.3385, 0.9977], ["Ga", 0.3301, 0.6625, 0.9976], ["Ga", 0.3315, 0.1696, 0.0007], ["Ga", 0.5004, 0.5009, 0.9995], ["Ga", 0.659, 0.8283, 0.0001], ["Ga", 0.4975, 0.9979, 0.0001], ["Ga", 0.664, 0.3326, 0.0012], ["Ga", 0.8312, 0.6634, 0.9964], ["Ga", 0.8334, 0.1672, 0.002], ["N", 0.1655, 0.6664, 0.0123], ["N", 0.3299, 0.0, 0.013], ["N", 0.1636, 0.1687, 0.0129], ["N", 0.3336, 0.4993, 0.0131], ["N", 0.4946, 0.8305, 0.013], ["N", 0.4983, 0.3338, 0.0132], ["N", 0.6678, 0.667, 0.0124], ["N", 0.8304, 0.9977, 0.013], ["N", 0.6649, 0.1641, 0.0135], ["N", 0.8312, 0.5003, 0.0133], ["N", 0.9985, 0.8305, 0.0126], ["N", 0.0007, 0.3339, 0.013], ["Ga", 0.1673, 0.6667, 0.0523], ["Ga", 0.3328, 0.9996, 0.0526], ["Ga", 0.168, 0.1693, 0.0533], ["Ga", 0.3337, 0.5005, 0.0523], ["Ga", 0.4982, 0.8323, 0.0525], ["Ga", 0.5002, 0.3342, 0.0529], ["Ga", 0.6671, 0.6662, 0.0522], ["Ga", 0.8311, 0.9993, 0.0537], ["Ga", 0.6656, 0.1662, 0.0531], ["Ga", 0.8333, 0.5006, 0.0526], ["Ga", 0.9996, 0.8303, 0.053], ["Ga", 0.0013, 0.3344, 0.0527], ["N", 0.0, 0.5, 0.066], ["N", 0.1667, 0.8333, 0.066], ["N", 0.0, 0.0, 0.066], ["N", 0.1667, 0.3333, 0.066], ["N", 0.3333, 0.6667, 0.066], ["N", 0.3333, 0.1667, 0.066], ["N", 0.5, 0.5, 0.066], ["N", 0.6667, 0.8333, 0.066], ["N", 0.5, 0.0, 0.066], ["N", 0.6667, 0.3333, 0.066], ["N", 0.8333, 0.6667, 0.066], ["N", 0.8333, 0.1667, 0.066], ["Ga", 0.0, 0.5, 0.1059], ["Ga", 0.1667, 0.8333, 0.1059], ["Ga", 0.0, 0.0, 0.1059], ["Ga", 0.1667, 0.3333, 0.1059], ["Ga", 0.3333, 0.6667, 0.1059], ["Ga", 0.3333, 0.1667, 0.1059], ["Ga", 0.5, 0.5, 0.1059], ["Ga", 0.6667, 0.8333, 0.1059], ["Ga", 0.5, 0.0, 0.1059], ["Ga", 0.6667, 0.3333, 0.1059], ["Ga", 0.8333, 0.6667, 0.1059], ["Ga", 0.8333, 0.1667, 0.1059], ["N", 0.1667, 0.6667, 0.1189], ["N", 0.3333, 1.0, 0.1189], ["N", 0.1667, 0.1667, 0.1189], ["N", 0.3333, 0.5, 0.1189], ["N", 0.5, 0.8333, 0.1189], ["N", 0.5, 0.3333, 0.1189], ["N", 0.6667, 0.6667, 0.1189], ["N", 0.8333, 1.0, 0.1189], ["N", 0.6667, 0.1667, 0.1189], ["N", 0.8333, 0.5, 0.1189], ["N", 0.0, 0.8333, 0.1189], ["N", 1.0, 0.3333, 0.1189], ["Ga", 0.1667, 0.6667, 0.1588], ["Ga", 0.3333, 1.0, 0.1588], ["Ga", 0.1667, 0.1667, 0.1588], ["Ga", 0.3333, 0.5, 0.1588], ["Ga", 0.5, 0.8333, 0.1588], ["Ga", 0.5, 0.3333, 0.1588], ["Ga", 0.6667, 0.6667, 0.1588], ["Ga", 0.8333, 1.0, 0.1588], ["Ga", 0.6667, 0.1667, 0.1588], ["Ga", 0.8333, 0.5, 0.1588], ["Ga", 0.0, 0.8333, 0.1588], ["Ga", 1.0, 0.3333, 0.1588], ["N", 0.0, 0.5, 0.1719], ["N", 0.1667, 0.8333, 0.1719], ["N", 0.0, 0.0, 0.1719], ["N", 0.1667, 0.3333, 0.1719], ["N", 0.3333, 0.6667, 0.1719], ["N", 0.3333, 0.1667, 0.1719], ["N", 0.5, 0.5, 0.1719], ["N", 0.6667, 0.8333, 0.1719], ["N", 0.5, 0.0, 0.1719], ["N", 0.6667, 0.3333, 0.1719], ["N", 0.8333, 0.6667, 0.1719], ["N", 0.8333, 0.1667, 0.1719], ["Ga", 0.0, 0.5, 0.2118], ["Ga", 0.1667, 0.8333, 0.2118], ["Ga", 0.0, 0.0, 0.2118], ["Ga", 0.1667, 0.3333, 0.2118], ["Ga", 0.3333, 0.6667, 0.2118], ["Ga", 0.3333, 0.1667, 0.2118], ["Ga", 0.5, 0.5, 0.2118], ["Ga", 0.6667, 0.8333, 0.2118], ["Ga", 0.5, 0.0, 0.2118], ["Ga", 0.6667, 0.3333, 0.2118], ["Ga", 0.8333, 0.6667, 0.2118], ["Ga", 0.8333, 0.1667, 0.2118], ["N", 0.1667, 0.6667, 0.2248], ["N", 0.3333, 1.0, 0.2248], ["N", 0.1667, 0.1667, 0.2248], ["N", 0.3333, 0.5, 0.2248], ["N", 0.5, 0.8333, 0.2248], ["N", 0.5, 0.3333, 0.2248], ["N", 0.6667, 0.6667, 0.2248], ["N", 0.8333, 1.0, 0.2248], ["N", 0.6667, 0.1667, 0.2248], ["N", 0.8333, 0.5, 0.2248], ["N", 0.0, 0.8333, 0.2248], ["N", 1.0, 0.3333, 0.2248], ["H", 0.3333, 1.0, 0.2456], ["H", 0.1667, 0.1667, 0.2456], ["H", 0.3333, 0.5, 0.2456], ["H", 0.5, 0.8333, 0.2456], ["H", 0.6667, 0.6667, 0.2456], ["H", 0.6667, 0.1667, 0.2456], ["H", 0.8333, 0.5, 0.2456], ["H", 0.0, 0.8333, 0.2456], ["H", 1.0, 0.3333, 0.2456], ["O", 0.2821, 0.0955, 0.8158], ["Ti", 0.0189, 0.8498, 0.6318], ["Ti", 0.0609, 0.6372, 0.8621], ["Ti", 0.8953, 0.3615, 0.7555], ["Ti", 0.8444, 0.4959, 0.6317], ["O", 0.4664, 0.957, 0.607], ["O", 0.5452, 0.5861, 0.7933], ["O", 0.5119, 0.8548, 0.7431], ["Ti", 0.6772, 0.653, 0.8174], ["O", 0.6784, 0.3256, 0.8634], ["O", 0.8543, 0.1981, 0.6081], ["Sr", 0.2313, 0.999, 0.7731], ["O", 0.9261, 0.1943, 0.8318], ["O", 0.5059, 0.5043, 0.9618], ["Ti", 0.5599, 0.5426, 0.6827], ["Sr", 0.1144, 0.175, 0.9241], ["Sr", 0.3418, 0.962, 0.8433], ["O", 0.3142, 0.7852, 0.6488], ["O", 0.1207, 0.4952, 0.6573], ["Ti", 0.8246, 0.3286, 0.95], ["O", 0.6056, 0.0479, 0.8408], ["O", 0.4541, 0.6358, 0.9167], ["O", 0.4772, 0.9976, 0.9628], ["O", 0.8317, 0.7661, 0.7935], ["O", 0.2765, 0.4353, 0.7661], ["Sr", 0.5038, 0.3017, 0.6389], ["O", 0.1737, 0.7209, 0.6986], ["O", 0.649, 0.9934, 0.9139], ["O", 0.0464, 0.0501, 0.7631], ["O", 0.9778, 0.6634, 0.6527], ["O", 0.905, 0.6319, 0.8776], ["Ti", 0.993, 0.0982, 0.7338], ["O", 0.3786, 0.2501, 0.7577], ["Sr", 0.9499, 0.679, 0.719], ["O", 0.9689, 0.4832, 0.7845], ["O", 0.15, 0.8262, 0.6089], ["O", 0.4646, 0.0703, 0.6565], ["O", 0.6934, 0.9887, 0.7872], ["Ti", 0.7501, 0.9984, 0.9421], ["O", 0.8642, 0.4251, 0.7238], ["Sr", 0.0034, 0.6532, 0.9275], ["O", 0.1725, 0.842, 0.9608], ["Ti", 0.3207, 0.3562, 0.7398], ["Sr", 0.917, 0.0054, 0.8053], ["Sr", 0.2192, 0.5892, 0.7999], ["O", 0.7877, 0.9707, 0.7338], ["O", 0.8451, 0.8292, 0.6527], ["O", 0.9778, 0.4836, 0.963], ["O", 0.4907, 0.4761, 0.7202], ["Ti", 0.6593, 0.0188, 0.7487], ["O", 0.3215, 0.1629, 0.9631], ["O", 0.8832, 0.9697, 0.93], ["Ti", 0.5918, 0.911, 0.8187], ["Ti", 0.3265, 0.0106, 0.9504], ["O", 0.7249, 0.7068, 0.7043], ["O", 0.665, 0.8158, 0.6095], ["O", 0.8458, 0.6709, 0.9602], ["Sr", 0.1567, 0.1661, 0.6698], ["O", 0.5272, 0.5302, 0.6111], ["O", 0.4096, 0.8141, 0.8133], ["O", 0.322, 0.6377, 0.9611], ["O", 0.6357, 0.5151, 0.8957], ["Sr", 0.4457, 0.9003, 0.6965], ["Ti", 0.3361, 0.9656, 0.6314], ["Sr", 0.5272, 0.3122, 0.9234], ["Ti", 0.7966, 0.8768, 0.6872], ["O", 0.1854, 0.346, 0.961], ["O", 0.1534, 0.3612, 0.6111], ["O", 0.8326, 0.3558, 0.652], ["O", 0.6495, 0.8438, 0.9632], ["O", 0.982, 0.4978, 0.6093], ["O", 0.1679, 0.9543, 0.6534], ["Ti", 0.7179, 0.5001, 0.8641], ["Ti", 0.1429, 0.6684, 0.6643], ["O", 0.1854, 0.7039, 0.8902], ["O", 0.6141, 0.1115, 0.7218], ["O", 0.041, 0.2562, 0.8854], ["O", 0.0083, 0.9774, 0.6101], ["O", 0.7965, 0.5543, 0.8216], ["Ti", 0.0656, 0.3268, 0.8517], ["Sr", 0.6734, 0.0176, 0.6347], ["O", 0.3416, 0.1223, 0.6101], ["O", 0.1708, 0.2367, 0.7178], ["O", 0.8144, 0.3494, 0.9159], ["O", 0.1343, 0.7395, 0.8328], ["Sr", 0.6083, 0.3284, 0.7379], ["O", 0.3488, 0.0352, 0.9154], ["Ti", 0.9919, 0.3303, 0.6325], ["O", 0.6806, 0.5232, 0.6591], ["Sr", 0.4133, 0.5088, 0.8758], ["O", 0.68, 0.8142, 0.8326], ["O", 0.2407, 0.4182, 0.8367], ["O", 0.6938, 0.3792, 0.6085], ["Sr", 0.7807, 0.3084, 0.818], ["O", 0.9688, 0.2046, 0.6572], ["Sr", 0.8332, 0.2327, 0.694], ["Ti", 0.6852, 0.688, 0.6308], ["O", 0.6677, 0.3213, 0.9638], ["O", 0.9492, 0.2398, 0.7417], ["O", 0.6952, 0.9608, 0.6806], ["Sr", 0.3701, 0.3414, 0.8064], ["O", 0.5655, 0.6826, 0.6603], ["O", 0.7249, 0.2418, 0.769], ["O", 0.0524, 0.7552, 0.7659], ["O", 0.7746, 0.5596, 0.7583], ["Sr", 0.7685, 0.1697, 0.879], ["Sr", 0.6987, 0.6991, 0.9293], ["Sr", 0.3999, 0.8104, 0.9228], ["O", 0.3375, 0.3653, 0.9164], ["Sr", 0.6399, 0.7088, 0.7513], ["O", 0.8329, 0.6717, 0.6105], ["Sr", 0.3425, 0.5581, 0.6369], ["Ti", 0.8981, 0.6387, 0.7851], ["O", 0.9753, 0.9885, 0.7005], ["Ti", 0.3582, 0.4968, 0.9428], ["O", 0.0036, 0.4542, 0.8509], ["O", 0.3958, 0.4033, 0.6678], ["O", 0.8325, 0.1682, 0.9632], ["O", 0.5725, 0.5089, 0.8437]]}, "definitions": "The barrier for holes is the channel's valence edge less the insulator's, and that for electrons is the insulator's conduction edge less the channel's. By our own rule, the glass's valence edge passes over one filled level for every 20 anions, which in oxides usually puts it 0.2 to 0.7 eV under the highest, and with nitrogen can put it further. Its conduction edge passes over up to as many empty levels that are spread over fewer than ten atoms.", "run_times": ["r²SCAN and HSE06 on the channel's crystal (4 atoms): 11 s on 16 vCPUs (Intel Xeon).", "melt, quench and vibrations of the glass with PET-MAD, 6 runs (105 atoms): 3,037 to 3,179 s each on 4 vCPUs (AMD EPYC).", "r²SCAN relaxation of the glass in the DFT code, 6 runs (105 atoms): 158 to 1,038 s each on 16 vCPUs (AMD EPYC, Intel Xeon).", "levels of the glass in the DFT code, once with HSE06 and twice with dielectric-dependent PBE0, 6 runs (105 atoms): 430 to 1,844 s each on 16 vCPUs (AMD EPYC, Intel Xeon).", "melt and quench of the insulator on the channel with PET-MAD, 10 runs (287 atoms): 1,172 to 1,411 s each on 16 vCPUs (AMD EPYC).", "r²SCAN relaxation of the stack in the DFT code, 10 runs (377 atoms): 558 to 1,565 s each on 16 vCPUs (Intel Xeon)."]}